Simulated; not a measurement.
{"formula": "TaW7", "space_group": "R-3m", "property": "vacancy", "of": {"defect": "Ta vacancy", "charge": 0}, "method": {"name": "r²SCAN supercell, relaxed in a fixed cell", "program": "dft", "known_error": "In 25 pure metals the vacancy's energy was 0.3 eV from the measured one on average and up to 1.1 eV off; no alloy or metallic compound was checked, and of magnetic compounds only two oxides, whose O vacancies were 0.3 and 0.9 eV too high."}, "notes": ["It is in a supercell of 64 atoms that repeats every 11.0 Å.", "In the compound the chemical potential of Ta is at most its element's, and wherever it is lower, the vacancy costs less by as much.", "The values leave out spin–orbit coupling."], "caution": "Some of these results are doubtful; see the notes after them.", "values": {"formation_energy_with_its_atom_put_in_its_element_eV": 4.38, "the_same_with_no_atom_moved_eV": 4.61, "element_as": "bcc Ta (space group Im-3m)", "change_of_net_moment_muB": 0.0}, "structure": {"cell": {"a": 8.995, "c": 11.027}, "sites": [["Ta", "6c", 0, 0, 0.1264], ["W", "6c", 0, 0, 0.3764], ["W", "18h", 0.1659, 0.8341, 0.4579], ["W", "18h", 0.166, 0.834, 0.708]], "relaxed_in": "r²SCAN", "starting_structure": "a calculated one from the Alexandria database"}, "ground_state": {"method": "r²SCAN", "program": "dft", "energy_above_hull_meV_per_atom": 5, "magnetic_order": "none"}, "notes_on_the_results": {"notes": ["The energy with no atom moved is rough, since it adds the gain by relaxing as found on the relaxation's coarser k-points.", "Relaxing moves the nearest atoms: 13 W by 0.03 Å inwards on average; 1 Ta by 0.10 Å inwards.", "The final run's finer k-points raised the vacancy's energy by 0.09 eV, which is included. A learned potential (PET-OMat) gave DFT its first guess. It also pushed the atoms around this vacancy to look for other minima, and the lowest that it reached in that way led DFT to a higher form. Also relaxed: the same site from a pushed guess, 0.36 eV higher (its largest move is W's 2.73 Å and its shortest new contact is W–W at 2.72 Å). That comparison is only on the relaxation's coarser k-points."]}, "run_times": {"this_property": ["The learned potential PET-OMat, relaxations of a supercell with a vacancy (63 atoms, 1 defect position): 60 s on 16 vCPUs (AMD EPYC).", "r²SCAN relaxation in a fixed cell, 3 runs (3×3×3 k-mesh): from 35 s (63 atoms, 5 steps) to 71 s (63 atoms, 4 steps) on 16 vCPUs, summing to 2.4 min.", "r²SCAN single point, 7 runs: from 23 s (63 atoms, 3×3×3 k-mesh) to 2.4 min (63 atoms, 175 k-points) on 16 vCPUs, summing to 9.7 min.", "r²SCAN single point (16 atoms, 108 k-points): 20 s on 4 vCPUs (Intel Xeon).", "Together these used 3.5 vCPU-hours.", "Its runs, timed or not, include those on the perfect crystal, but not any shared ones behind its element's energy."]}}